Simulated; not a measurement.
{"formula": "BaYPd2Ga2", "space_group": "P-3m1", "property": "electric field gradients and quadrupole couplings", "method": {"name": "r²SCAN", "program": "our DFT code", "known_error": "In our tests on 74 crystals, 83 quadrupole couplings of various elements lay typically 10% from the measured ones, and within 25% four times in five, though small ones can be far off."}, "notes": ["The gradients are for atoms at rest. Vzz is the tensor's principal value of largest size. A coupling is the size of eQVzz/h, for the isotope's tabulated quadrupole moment Q (Stone, IAEA, INDC(NDS)-0833, 2021).", "The gradient at Pd is what is left of large parts that cancel. In our repeats of gradients over 0.3 × 10²¹ V/m² that passed our other checks, our DFT code's and VASP's sizes differed by over a quarter at 3 of 36 sites of Pd and 12 of 55 of Pt."], "caution": "Some of these results are doubtful; see the notes after them.", "structure": {"cell": {"a": 4.51, "c": 8.012}, "sites": [["Ba", "1a", 0, 0, 0], ["Y", "1b", 0, 0, 0.5], ["Pd", "2d", "1/3", "2/3", 0.3098], ["Ga", "2d", "1/3", "2/3", 0.6971]], "relaxed_in": "r²SCAN", "starting_structure": "a calculated one from the Alexandria database"}, "values": {"sites": {"Ba": {"Vzz_1e21_V_per_m2": -12.5, "asymmetry": 0.0, "isotope": "137Ba", "quadrupole_coupling_size_MHz": 71.1, "highest_NQR_line_MHz": 35.5}, "Y": {"Vzz_1e21_V_per_m2": null}, "Pd": {"Vzz_1e21_V_per_m2": 9.17, "asymmetry": 0.0, "isotope": "105Pd", "quadrupole_coupling_size_MHz": 146, "highest_NQR_line_MHz": 43.9}, "Ga": {"Vzz_1e21_V_per_m2": 12.3, "asymmetry": 0.0, "Vzz_axis": "along c", "isotope": "69Ga", "quadrupole_coupling_size_MHz": 50.9, "highest_NQR_line_MHz": 25.5}}}, "ground_state": {"method": "r²SCAN", "program": "our DFT code", "energy_above_hull_meV_per_atom": 35, "magnetic_order": "none"}, "notes_on_the_results": {"notes": ["In 10²¹ V/m², Vzz comes out as +0.21 (asymmetry 0.00) at Y. That isn't given as a value, since it changes much with the k-points.", "By Löwdin's projections, Ga's p orbital along the axis of Vzz holds 0.61 electrons, and the two across it 0.85 each on average. These counts move charge from anions to cations, so they compare only between sites with like neighbours, and to about 0.03 electron. In our tests such counts followed large changes of a gradient, but not always those of about 10%.", "At Ba and Pd, a coarser mesh of k-points may change the gradient by up to a quarter, or by 0.04 × 10²¹ V/m² where it is small."]}, "run_times": {"this_property": ["Our DFT code, r²SCAN single point with electric field gradients (6 atoms, 3,240 k-points): 15 s on 16 vCPUs (AMD EPYC).", "Our DFT code, r²SCAN single point with electric field gradients (6 atoms, 1,536 k-points): 22 s on 4 vCPUs (AMD EPYC).", "Our DFT code, r²SCAN single point (6 atoms, 847 k-points): 20 s on 4 vCPUs (AMD EPYC).", "Together these used 6.8 vCPU-minutes."]}}